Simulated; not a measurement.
{"material": "amorphous SiO₂/largely crystalline HfO₂ with an oxide layer of Sn, at 3.6×10¹⁴ cations/cm²", "family": "thinner and thicker dipole layers between amorphous silica and largely crystalline hafnia", "design": {"dopant": "Sn", "codopant": null, "share": 50, "cations": 4}, "added_cations_1e14_per_cm2": {"Sn": 3.63}, "method": "Learned potentials made this structure. NEP89 quenched the two films, and PET-MAD relaxed them, and then, with every mass set to 25 u, melted the middle of the stack at 5000 K, held it at 3200 K for 4.5 ps, cooled it to 1400 K in 9 ps and then to 100 K, and relaxed it. r²SCAN at 500 eV (PAW, Γ point, dipole correction) then relaxed it for up to 12 steps, towards 0.12 eV/Å. Atoms tagged 0 stayed where the potentials put them, and those tagged 2 moved as one body. The undoped stacks' and crystalline oxides' values were calculated beforehand in the DFT code, with the same PAW files. A threshold shift is the vacuum step of a blank, which is the same stack with a layer of HfO₂, less this stack's. The blank's layer has as many cations as this one. What HSE06 adds to the blank is taken from a blank with eight. No cell was tested for whether bonds still join the silica to the hafnia.", "check_against_measurements": "At this dose the method failed its check. With La, Al and Y, mean shifts from the blank were 0.165 V off, where predicting no shift gives 0.166, though the three came out in the measured order. From the stack with no layer, which wasn't the check's zero, they were 0.05 V off. The measured values were interpolated or scaled from other doses, and the other elements and quantities are unchecked at this one. No measured shift was compared for Sn.", "limits": "There is no silicon channel, gate metal or fixed charge, and the layer was put at the interface by hand. The potentials have no explicit long-range electrostatics. PET-MAD's energies favour large dipoles more than r²SCAN's do, so it probably exaggerates differences between layers. The slab's free faces can set its gap. The melt's height is fixed by an assumed volume for each oxide, which the added thickness mostly repeats.", "note": "This is one small glass. Its step scatters from glass to glass by 0.6 to 1.2 V, depending on the layer, so only the mean of many is a prediction. A state's shares are as the DFT code divides it among the atoms, and another division would give other shares.", "zero_of_the_shifts": "The blank only adds HfO₂ to HfO₂, which should shift nothing, yet its vacuum step lies 0.21 ± 0.05 V from that of the stack with no layer, for an unknown cause. So the zero of these shifts is unsure by about that much, and those from the blank were mostly more negative than the measured ones. This layer's mean shift is negative from the blank and positive from the stack with no layer, so the calculation doesn't show which way it moves a threshold.", "threshold_shift_of_all_cells_V": {"mean": -0.082, "standard_error": 0.066, "cells": 118, "mean_from_the_stack_with_no_layer": 0.111}, "r2SCAN": {"vacuum_step_hafnia_less_silica_eV": -0.611, "slab_gap_eV": 2.232, "highest_filled_state_shares": {"O": 0.95, "Si": 0.0, "Hf": 0.05, "Sn": 0.0}, "lowest_empty_state_shares": {"O": 0.57, "Si": 0.02, "Hf": 0.04, "Sn": 0.37}, "threshold_shift_V": -1.176, "largest_force_left_eV_per_angstrom": 0.116, "dopants": {"Sn": {"effective_coordination_number": 4.42, "oxygen_bond_angstrom": 1.996, "share_of_its_oxygens_on_Si": 0.4, "share_of_its_oxygens_on_Hf": 0.6}}, "Si_O_Si_bridges": 44, "oxygens_on_one_Si": 8, "O_O_bonds": 0}, "structure_from_the_learned_potentials": {"cell_angstrom": [10.5, 10.5, 28.0], "elements": "O O O O O Si Si O Si Si Si Si O O O O O O Si O O O Si O Si Si O Si Si O O O O O O Si O O O O Si O O O O Si Si Si O O O Si Si Si O O O O O O O Si O O O Si O O Si Si O O Hf O O O Hf Hf O O O O Hf O O Hf O O Hf O Hf O O O Hf O O O O O Hf Hf O O O O O O O Hf O O O O O O O Hf Hf Hf Hf O O O O O Hf O O Hf Hf O O Hf Hf O O Hf Hf O Hf Hf O O O Sn O Sn O O O O Sn O O Sn", "tags": "000111011101001011000011101100111010001100010100101011000010011110001111122112112121112111222211122221122222211211121122211122222212112112111221111111111111", "positions_angstrom": [[0.65, 7.372, 8.647], [7.923, 1.244, 8.876], [8.606, 9.774, 5.863], [3.121, 3.196, 10.271], [3.022, 0.383, 14.75], [8.135, 6.531, 9.926], [7.054, 9.508, 6.306], [7.036, 6.172, 11.059], [8.113, 2.821, 9.245], [4.035, 5.914, 12.053], [3.577, 5.791, 7.238], [3.873, 8.915, 11.712], [9.646, 9.429, 8.17], [1.666, 3.479, 5.311], [8.934, 7.905, 10.155], [0.365, 2.667, 7.409], [0.093, 4.028, 12.225], [3.151, 9.496, 10.368], [6.63, 6.561, 7.041], [2.725, 1.775, 6.932], [2.504, 6.864, 6.639], [7.392, 6.573, 8.485], [2.976, 2.269, 11.586], [1.911, 1.071, 11.36], [6.582, 4.623, 11.318], [6.426, 0.661, 8.613], [5.551, 0.58, 9.937], [10.164, 4.156, 10.662], [10.016, 9.482, 6.602], [9.395, 3.806, 5.538], [9.419, 2.809, 10.197], [9.21, 5.363, 10.209], [5.192, 9.767, 12.107], [0.58, 0.2, 6.419], [7.066, 1.302, 11.942], [1.262, 1.297, 7.422], [8.175, 3.65, 7.851], [7.003, 2.709, 5.612], [6.938, 3.576, 10.134], [2.6, 5.538, 11.374], [0.353, 3.848, 6.262], [1.536, 0.612, 8.851], [5.041, 6.431, 7.33], [4.438, 1.756, 12.019], [3.737, 4.37, 6.492], [2.641, 9.343, 14.462], [5.783, 1.675, 5.921], [3.136, 2.977, 5.927], [7.152, 4.193, 12.803], [4.432, 2.27, 5.194], [2.474, 3.077, 12.926], [7.929, 3.869, 6.265], [2.468, 4.664, 9.992], [1.784, 10.38, 10.256], [6.676, 9.743, 7.878], [6.801, 7.912, 6.136], [5.627, 1.62, 7.555], [6.175, 0.134, 5.479], [1.172, 8.982, 14.989], [0.434, 5.36, 6.879], [0.163, 8.031, 6.186], [10.211, 8.512, 9.372], [0.536, 9.372, 10.465], [4.277, 5.784, 13.657], [5.829, 1.178, 14.337], [0.928, 6.899, 7.092], [2.892, 5.455, 8.669], [7.207, 5.324, 6.154], [5.626, 0.724, 11.545], [1.142, 3.868, 13.453], [0.934, 4.354, 9.737], [8.102, 1.614, 17.131], [7.287, 3.43, 17.126], [1.481, 0.153, 20.793], [10.226, 8.258, 22.803], [3.658, 8.223, 15.17], [7.306, 5.565, 14.787], [3.229, 1.569, 21.277], [10.19, 1.006, 19.141], [3.139, 1.567, 19.161], [6.73, 0.199, 22.748], [1.742, 6.387, 16.555], [10.227, 6.818, 21.28], [1.12, 4.163, 17.503], [5.927, 9.592, 17.29], [0.077, 5.076, 15.842], [4.977, 7.932, 20.99], [3.307, 6.806, 19.174], [1.672, 5.79, 18.646], [9.688, 10.376, 16.611], [4.978, 9.406, 22.378], [8.489, 5.404, 20.794], [3.228, 0.2, 22.749], [8.475, 7.93, 20.992], [1.604, 0.052, 18.674], [3.368, 9.65, 18.355], [5.987, 3.876, 18.487], [6.724, 8.258, 22.806], [4.978, 2.684, 20.986], [6.729, 5.448, 22.749], [4.978, 4.155, 22.377], [8.47, 6.722, 18.321], [6.604, 6.749, 19.136], [10.231, 5.449, 22.753], [3.228, 5.45, 22.751], [3.229, 8.26, 22.804], [8.489, 0.152, 20.794], [1.48, 5.402, 20.794], [10.23, 0.198, 22.751], [10.492, 8.598, 16.53], [8.571, 8.646, 18.114], [8.478, 2.681, 20.991], [3.276, 4.382, 18.737], [10.276, 6.413, 19.16], [7.462, 5.53, 16.853], [1.477, 7.931, 20.993], [1.389, 1.41, 17.075], [2.727, 2.87, 17.589], [3.226, 6.82, 21.279], [6.726, 6.819, 21.28], [1.478, 9.405, 22.379], [9.672, 6.764, 16.597], [4.493, 1.74, 17.019], [8.959, 1.664, 14.371], [4.983, 0.156, 20.793], [10.23, 3.008, 22.801], [8.478, 9.404, 22.379], [6.726, 3.01, 22.802], [1.481, 2.681, 20.989], [1.48, 4.154, 22.378], [8.48, 0.153, 18.534], [3.23, 3.009, 22.803], [1.51, 5.32, 14.168], [4.873, 0.358, 18.527], [6.727, 1.571, 21.278], [0.566, 3.168, 14.799], [4.374, 7.398, 11.54], [8.481, 4.154, 22.378], [4.986, 5.558, 18.709], [0.932, 8.775, 18.166], [9.942, 1.818, 16.066], [10.229, 1.568, 21.277], [4.979, 5.405, 20.792], [3.398, 3.669, 15.685], [9.299, 3.699, 16.704], [5.395, 8.149, 16.153], [4.71, 6.276, 16.674], [3.208, 5.834, 15.308], [6.712, 7.452, 14.899], [4.985, 4.771, 11.41], [6.739, 1.012, 19.181], [9.149, 5.402, 14.432], [7.307, 2.297, 13.643], [6.626, 3.61, 15.242], [2.754, 9.013, 12.878], [4.217, 1.904, 15.048]]}, "structure_after_r2SCAN": {"cell_angstrom": [10.5, 10.5, 28.0], "elements": "O O O O O Si Si O Si Si Si Si O O O O O O Si O O O Si O Si Si O Si Si O O O O O O Si O O O O Si O O O O Si Si Si O O O Si Si Si O O O O O O O Si O O O Si O O Si Si O O Hf O O O Hf Hf O O O O Hf O O Hf O O Hf O Hf O O O Hf O O O O O Hf Hf O O O O O O O Hf O O O O O O O Hf Hf Hf Hf O O O O O Hf O O Hf Hf O O Hf Hf O O Hf Hf O Hf Hf O O O Sn O Sn O O O O Sn O O Sn", "tags": "000111011101001011000011101100111010001100010100101011000010011110001111122112112121112111222211122221122222211211121122211122222212112112111221111111111111", "positions_angstrom": [[0.65, 7.372, 8.647], [7.923, 1.244, 8.876], [8.606, 9.774, 5.863], [2.983, 3.19, 10.256], [2.797, 0.385, 14.642], [8.088, 6.538, 9.941], [7.054, 9.508, 6.306], [6.961, 6.176, 11.042], [8.076, 2.826, 9.24], [3.935, 5.911, 12.013], [3.577, 5.791, 7.238], [3.779, 8.9, 11.691], [9.646, 9.429, 8.17], [1.666, 3.479, 5.311], [8.908, 7.901, 10.154], [0.365, 2.667, 7.409], [0.052, 3.999, 12.17], [3.108, 9.506, 10.335], [6.63, 6.561, 7.041], [2.725, 1.775, 6.932], [2.504, 6.864, 6.639], [7.392, 6.573, 8.485], [2.878, 2.257, 11.567], [1.819, 1.054, 11.368], [6.487, 4.626, 11.272], [6.426, 0.661, 8.613], [5.536, 0.522, 9.917], [10.115, 4.162, 10.628], [10.016, 9.482, 6.602], [9.395, 3.806, 5.538], [9.382, 2.812, 10.176], [9.143, 5.365, 10.229], [5.085, 9.754, 12.116], [0.58, 0.2, 6.419], [6.955, 1.283, 11.964], [1.262, 1.297, 7.422], [8.175, 3.65, 7.851], [7.003, 2.709, 5.612], [6.876, 3.572, 10.099], [2.498, 5.538, 11.348], [0.353, 3.848, 6.262], [1.536, 0.612, 8.851], [5.041, 6.431, 7.33], [4.354, 1.751, 11.924], [3.737, 4.37, 6.492], [2.424, 9.338, 14.383], [5.783, 1.675, 5.921], [3.136, 2.977, 5.927], [7.005, 4.18, 12.757], [4.432, 2.27, 5.194], [2.406, 3.049, 12.934], [7.929, 3.869, 6.265], [2.385, 4.674, 9.966], [1.736, 10.375, 10.255], [6.676, 9.743, 7.878], [6.801, 7.912, 6.136], [5.627, 1.62, 7.555], [6.175, 0.134, 5.479], [0.939, 8.983, 14.869], [0.434, 5.36, 6.879], [0.163, 8.031, 6.186], [10.189, 8.499, 9.372], [0.5, 9.362, 10.465], [4.133, 5.779, 13.618], [5.59, 1.2, 14.318], [0.928, 6.899, 7.092], [2.892, 5.455, 8.669], [7.207, 5.324, 6.154], [5.539, 0.692, 11.524], [1.046, 3.836, 13.43], [0.85, 4.414, 9.664], [7.873, 1.676, 17.096], [7.041, 3.478, 17.055], [1.188, 0.15, 20.715], [9.932, 8.256, 22.725], [3.431, 8.231, 15.119], [7.092, 5.601, 14.706], [2.935, 1.567, 21.199], [9.906, 1.005, 19.044], [2.844, 1.584, 19.078], [6.436, 0.197, 22.67], [1.526, 6.365, 16.468], [9.933, 6.815, 21.202], [0.823, 4.167, 17.446], [5.648, 9.636, 17.196], [-0.153, 5.106, 15.74], [4.683, 7.93, 20.912], [3.014, 6.805, 19.096], [1.38, 5.798, 18.575], [9.363, 10.386, 16.501], [4.684, 9.403, 22.3], [8.195, 5.402, 20.716], [2.934, 0.198, 22.672], [8.181, 7.928, 20.914], [1.326, 0.045, 18.602], [3.096, 9.643, 18.356], [5.724, 3.901, 18.396], [6.43, 8.256, 22.728], [4.684, 2.681, 20.908], [6.436, 5.446, 22.671], [4.684, 4.153, 22.299], [8.203, 6.75, 18.258], [6.32, 6.76, 19.051], [9.937, 5.447, 22.675], [2.934, 5.448, 22.673], [2.935, 8.258, 22.726], [8.195, 0.15, 20.716], [1.186, 5.4, 20.716], [9.936, 0.196, 22.673], [10.199, 8.63, 16.381], [8.275, 8.659, 18.027], [8.185, 2.679, 20.913], [3.0, 4.395, 18.646], [10.002, 6.458, 19.097], [7.219, 5.562, 16.757], [1.184, 7.928, 20.915], [1.134, 1.396, 16.992], [2.447, 2.889, 17.513], [2.933, 6.818, 21.201], [6.432, 6.817, 21.202], [1.185, 9.403, 22.301], [9.452, 6.771, 16.55], [4.19, 1.726, 16.942], [8.764, 1.691, 14.322], [4.689, 0.154, 20.715], [9.936, 3.006, 22.723], [8.185, 9.402, 22.301], [6.433, 3.007, 22.724], [1.187, 2.678, 20.911], [1.187, 4.152, 22.3], [8.188, 0.164, 18.449], [2.937, 3.006, 22.725], [1.355, 5.315, 14.092], [4.587, 0.366, 18.473], [6.434, 1.569, 21.2], [0.4, 3.159, 14.745], [4.287, 7.389, 11.495], [8.188, 4.152, 22.3], [4.705, 5.565, 18.65], [0.656, 8.798, 17.992], [9.71, 1.844, 16.035], [9.936, 1.565, 21.199], [4.686, 5.403, 20.714], [3.182, 3.705, 15.644], [9.044, 3.741, 16.553], [5.176, 8.159, 16.081], [4.493, 6.292, 16.602], [3.011, 5.843, 15.248], [6.486, 7.49, 14.814], [4.889, 4.789, 11.336], [6.452, 1.019, 19.097], [8.935, 5.482, 14.334], [7.092, 2.304, 13.652], [6.385, 3.643, 15.169], [2.611, 8.975, 12.809], [3.958, 1.924, 14.98]]}, "run_times": ["melt and quench of 2 cells with the learned potential PET-MAD, 64 runs (156 atoms): 2,024 to 5,084 s each on 4 vCPUs (AMD EPYC, Intel Xeon).", "r²SCAN relaxation, 128 runs (156 atoms): 91 to 918 s each on 16 vCPUs (AMD EPYC, Intel Xeon).", "HSE06 single point, 4 runs (156 atoms): 401 to 711 s each on 16 vCPUs (AMD EPYC, Intel Xeon)."]}